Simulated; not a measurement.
{"formula": "Y2MgS4", "space_group": "Fd-3m", "property": "infrared spectrum", "method": {"name": "r²SCAN, from the harmonic vibrations at Γ and the Born charges", "program": "dft", "known_error": "In our tests of r²SCAN on 200 measured infrared and Raman lines of 41 crystals, half of the frequencies were within 1.6% and nine in ten within 7%, soft ones worst, but no intensity was compared with a measurement."}, "notes": ["By symmetry, the optical modes are A1g + Eg + 3T2g, seen in Raman spectra alone; 4T1u, seen in infrared spectra alone; and 2A2u + 2Eu + T1g + 2T2u, seen in neither.", "Only a few kinds of bond are examined in naming a mode's motion, so it may also stretch others.", "The lines are at their harmonic, transverse frequencies. Stability away from Γ wasn't calculated. Intensities are areas, averaged over directions and for a mole of the formula as it's written. A relative one has the largest as 100, and is null where symmetry forbids the line. Only the main shares of the kinetic energy are given.", "The remaining notes are on the crystal's structure and ground state.", "The gap in r²SCAN is typically 20 to 30% too narrow, by our tests."], "structure": {"origin_choice": 2, "cell": {"a": 11.141}, "sites": [["Y", "16c", 0, 0, 0], ["Mg", "8b", 0.375, 0.375, 0.375], ["S", "32e", 0.2456, 0.2456, 0.2456]], "relaxed_in": "r²SCAN", "starting_structure": "a calculated one from the Materials Project"}, "values": {"infrared_active_lines": 4, "strongest_line_cm-1": 201, "its_intensity_km_per_mol": 2137, "total_intensity_km_per_mol": 3591, "highest_polar_longitudinal_frequency_cm-1": 370, "lines": [{"frequency_cm-1": 63, "symmetry": "T2u", "relative_intensity": null, "raman_active": false, "kinetic_energy": "Y 76%, S 24%"}, {"frequency_cm-1": 118, "symmetry": "Eu", "relative_intensity": null, "raman_active": false, "kinetic_energy": "Y 88%"}, {"frequency_cm-1": 122, "symmetry": "T1u", "relative_intensity": 0, "raman_active": false, "kinetic_energy": "Y 52%, S 28%, Mg 20%"}, {"frequency_cm-1": 185, "symmetry": "T2g", "relative_intensity": null, "raman_active": true, "kinetic_energy": "Mg 55%, S 45%"}, {"frequency_cm-1": 201, "symmetry": "T1g", "relative_intensity": null, "raman_active": false, "kinetic_energy": "S 100%"}, {"frequency_cm-1": 201, "symmetry": "T1u", "relative_intensity": 100, "raman_active": false, "kinetic_energy": "S 63%, Y 37%"}, {"frequency_cm-1": 204, "symmetry": "Eg", "relative_intensity": null, "raman_active": true, "kinetic_energy": "S 100%"}, {"frequency_cm-1": 214, "symmetry": "T2u", "relative_intensity": null, "raman_active": false, "kinetic_energy": "S 76%, Y 24%"}, {"frequency_cm-1": 229, "symmetry": "A2u", "relative_intensity": null, "raman_active": false, "kinetic_energy": "Y 85%"}, {"frequency_cm-1": 243, "symmetry": "Eu", "relative_intensity": null, "raman_active": false, "kinetic_energy": "S 88%"}, {"frequency_cm-1": 254, "symmetry": "T1u", "relative_intensity": 5, "raman_active": false, "kinetic_energy": "Mg 53%, Y 46%"}, {"frequency_cm-1": 262, "symmetry": "T2g", "relative_intensity": null, "raman_active": true, "kinetic_energy": "S 87%"}, {"frequency_cm-1": 295, "symmetry": "T1u", "relative_intensity": 62, "raman_active": false, "kinetic_energy": "S 68%, Mg 20%", "motion": "stretches Mg–S"}, {"frequency_cm-1": 309, "symmetry": "T2g", "relative_intensity": null, "raman_active": true, "kinetic_energy": "S 68%, Mg 32%", "motion": "stretches Mg–S"}, {"frequency_cm-1": 317, "symmetry": "A2u", "relative_intensity": null, "raman_active": false, "kinetic_energy": "S 85%"}, {"frequency_cm-1": 333, "symmetry": "A1g", "relative_intensity": null, "raman_active": true, "kinetic_energy": "S 100%"}]}, "ground_state": {"method": "r²SCAN", "program": "dft", "energy_above_hull_meV_per_atom": 11, "magnetic_order": "none"}, "notes_on_the_results": {"notes": ["The Born charges, as means over directions and each element's atoms, are 3.51 for Y, 2.42 for Mg and −2.36 for S. A line's dipole needn't follow from the mean Born charges, since their principal values run from 2.93 to 4.66 for Y. A flat surface's strongest phonon polariton, at which the permittivity is −1, lies at 355 cm⁻¹, and most of its motion is that of lines of higher frequency than the one at 201 cm⁻¹."]}, "run_times": {"this_property": ["r²SCAN DFPT Γ-point phonons, permittivity and Born charges with their ground state (14 atoms, 4×4×4 k-mesh, further k-points of its own for the field's response): 35 s on 16 vCPUs (AMD EPYC)."]}}